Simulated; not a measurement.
{"material": "Tb on AlGaSb₂(001)", "family": "semiconductors under one contact", "design": {"semiconductor": "AlGaSb2", "face": "(001)", "contact": "Tb"}, "name": "Tb on AlGaSb₂(001)", "semiconductor": "AlGaSb2", "semiconductor_face": "(001)", "contact": "Tb", "contact_structure": "hcp", "contact_space_group": "P6_3/mmc", "spin": "none, so any magnetic order is left out", "terminating_element": null, "segregated_element": null, "method": "Periodic cells of alternating semiconductor and contact, each with two interfaces and its own orientation of the contact, which takes the strain. The learned potential PET-MAD chose each cell's endings and arrangement. Our DFT code then relaxed all but the semiconductor's middle in r²SCAN (PAW, 480 eV). A barrier joins r²SCAN's Fermi level to the bulk's HSE06 band edges through the electrostatic potential in that middle, with spin–orbit coupling in the valence edge. It and the interface energy are means of the cell's two interfaces. The interface energy is against the bulk semiconductor and the strained contact, whose strain energy is the learned potential's, at the chemical potentials given, which are in the middle of any range that is left free, and against the pure element for any added atoms. That with no reservoir has each cell at the potentials that favour it least, of those that the two crystals allow with the difference between the two mixed elements held as given. A relaxation has settled once its forces are under 0.12 eV/Å and the next step promises under 0.03 eV, or once they are under 0.35 eV/Å and two steps have gained under 0.03 eV.", "check_against_measurements": {"summary": "The calculated electron barriers were compared with 84 published values, for cleanly laid metals and a few silicides on 16 semiconductors, and their difference between two semiconductors under one contact was 0.42 eV off (root mean square), or 0.38 eV without two partly finished cases. Diamond, SiC, GaN and ZnO were then set aside, as their barriers had been 0.6 to 1.2 eV off in separate checks of changing the contact, and on the other eleven it was 0.30 eV off, against 0.58 eV for predicting none, with barriers that were 0.16 eV too low on average, and nearly 0.4 eV on ZnS, ZnTe and CdTe. The difference between two contacts on one III–V crystal was worse than predicting none, and so was that between two nitrides or other such compounds on Si or Ge. On Ge, counting a later comparison, six of the seven contacts that were calculated under 0.35 eV measure 0.49 to 0.60. The ordered alloys, InAs, GaSb, AlSb, AlP, BP, BAs, BeTe, CdSe, the polar faces of CdS, compound contacts on any of these but Si and Ge, hole barriers, interface energies and the effect of changing the face are unchecked.", "properties": {"electron barrier": {"bar": "missed, with an error in a change of 0.42 eV, against a bar of 0.40 and 1.50 for predicting no change, once two partly finished cases are counted", "least_change_taken_as_resolved": "0.45 eV"}}, "failed": {"a barrier's change between two contacts on one III–V crystal": "an error in a change of 0.22 eV, against a bar of 0.40 and 0.17 for predicting no change", "a barrier's change between two nitrides or other such compounds on Si or Ge": "an error in a change of 0.36 eV, against a bar of 0.40 and 0.26 for predicting no change"}}, "known_limit": "Where our DFT code holds a lanthanide's 4f shell in the core, it uses pslibrary's PAW files with an added f projector. That projector was set by agreement with VASP, so a repeat in VASP isn't wholly independent.", "notes": ["the 4f electrons of Tb are held in the core, as for a trivalent atom", "every interface is clean and at 0 K; the search lets the outer 3 to 4 Å of each crystal mix, which for a reactive metal can take up most or all of the contact, as that may be only 11 Å thick", "the search is short and can miss the lowest arrangement, and the barriers have no image lowering or band bending", "the k-mesh is shifted to leave out the zone's centre, so states at a band's very edge aren't sampled; a negative barrier means that the Fermi level lies in the band, and its size is rough", "VASP supplied the band edges' small steps from the k-mesh to the true extrema, and the spin–orbit shift", "the learned potential was given Y in place of Tb", "the two mixed elements' chemical potentials differ as the energies of formation of AlSb and GaSb do, or as nearly as the contact allows", "AlGaSb₂ is an ordered crystal, which stands for the alloy with equal parts", "a parent compound's calculated gap is 0.2 to 0.4 eV too narrow, so this crystal's is probably narrower than the real alloy's"], "caution": "Some of these results are doubtful; see the notes after them.", "electron_barrier_eV": -0.11, "hole_barrier_eV": 0.95, "hse06_band_gap_eV": 0.85, "interface_energy_J_per_m2": -2.68, "interface_energy_with_no_reservoir_J_per_m2": -2.58, "values_are": "means over the cells", "cells_without_a_result": 0, "barrier_standard_error_eV": 0.19, "barrier_standard_error_is": "from the difference between a cell's two interfaces", "chemical_potentials_against_the_elements_eV": {"Al": -0.3, "Ga": -0.23, "Sb": -0.23, "Tb": 0.0}, "cells": [{"contact_face": "(0001)", "contact_strains_percent": [1.2, -2.6], "area_angstrom2": 57.0, "formula": "Al12Ga11Sb26Tb30", "electron_barrier_eV": -0.11, "hole_barrier_eV": 0.95, "interface_energy_J_per_m2": -2.68, "rough_electron_barriers_at_the_semiconductors_upper_and_lower_faces_from_the_field_in_its_middle_eV": [-0.3, 0.08], "depth_of_the_deepest_atom_whose_bonding_differs_from_the_bulks_angstrom": 4.6, "k_mesh": [4, 4, 1], "largest_force_eV_per_angstrom": 0.059, "relaxation_settled": true, "thickest_mixed_layer_angstrom": 6.2, "contact_atoms": 30, "contact_atoms_over_3.6_angstrom_from_the_semiconductors": 7, "structure_from_the_learned_potential": {"lattice_angstrom": [[4.358, 4.358, 0.0], [-8.716, 4.358, 0.0], [-0.492, -2.761, 40.148]], "species": ["Tb", "Tb", "Tb", "Tb", "Tb", "Sb", "Sb", "Al", "Tb", "Tb", "Tb", "Al", "Al", "Tb", "Tb", "Sb", "Sb", "Sb", "Ga", "Ga", "Ga", "Sb", "Sb", "Sb", "Al", "Al", "Al", "Sb", "Sb", "Sb", "Ga", "Ga", "Ga", "Sb", "Sb", "Sb", "Al", "Al", "Al", "Sb", "Sb", "Sb", "Ga", "Ga", "Ga", "Sb", "Sb", "Sb", "Al", "Al", "Al", "Sb", "Sb", "Sb", "Tb", "Tb", "Tb", "Tb", "Tb", "Tb", "Sb", "Ga", "Sb", "Ga", "Tb", "Tb", "Tb", "Tb", "Sb", "Tb", "Tb", "Tb", "Tb", "Tb", "Tb", "Tb", "Tb", "Tb", "Tb"], "cartesian_positions_angstrom": [[-3.719, 8.051, -15.907], [-0.886, 5.297, -15.871], [-4.39, 4.447, -15.788], [-1.9, 1.883, -15.774], [1.79, 2.63, -15.781], [-6.44, 4.488, -13.474], [-2.246, 4.286, -13.29], [2.256, 4.418, -13.296], [-4.305, 6.623, -12.61], [0.041, 2.264, -12.61], [0.006, 6.479, -12.586], [-6.521, 5.53, -10.692], [-2.134, 7.433, -10.553], [2.24, 4.321, -10.272], [-2.161, 4.381, -10.206], [-0.025, 2.218, -9.396], [-4.227, 2.129, -9.353], [-4.362, 6.515, -9.255], [-4.383, 4.306, -7.687], [0.029, 0.049, -7.706], [0.003, 4.338, -7.657], [-6.537, 4.358, -6.152], [2.179, 4.358, -6.152], [-2.179, 4.358, -6.152], [-2.179, 6.537, -4.608], [-6.537, 6.537, -4.608], [-2.179, 2.179, -4.608], [-4.358, 2.179, -3.064], [-4.358, 6.537, -3.064], [0.0, 2.179, -3.064], [-4.358, 4.358, -1.532], [0.0, 0.0, -1.532], [0.0, 4.358, -1.532], [-6.537, 4.358, 0.0], [2.179, 4.358, 0.0], [-2.179, 4.358, 0.0], [-2.179, 6.537, 1.544], [-6.537, 6.537, 1.544], [-2.179, 2.179, 1.544], [-4.358, 2.179, 3.088], [-4.358, 6.537, 3.088], [0.0, 2.179, 3.088], [-4.358, 4.358, 4.62], [0.0, 0.0, 4.62], [0.0, 4.358, 4.62], [-6.537, 4.358, 6.152], [2.179, 4.358, 6.152], [-2.179, 4.358, 6.152], [-2.134, 6.528, 7.683], [-6.538, 6.541, 7.649], [-2.221, 2.187, 7.671], [-0.023, 2.17, 9.312], [-4.356, 6.526, 9.326], [-4.328, 2.182, 9.451], [-6.542, 4.345, 9.98], [2.16, 4.336, 10.041], [-2.158, 4.372, 10.137], [-0.101, 2.139, 12.414], [-4.321, 6.438, 12.447], [-4.01, 2.41, 12.786], [-6.645, 4.353, 12.963], [-1.958, 4.634, 13.01], [2.113, 4.162, 13.088], [-3.637, 4.771, 15.015], [-0.48, 3.978, 15.502], [-6.286, 6.195, 15.508], [-1.951, 7.102, 15.599], [-0.621, 0.493, 15.601], [-3.227, 2.227, 16.19], [-4.004, 5.066, 18.038], [-0.63, 6.034, 18.734], [1.983, 3.534, 18.484], [-7.554, 4.322, 18.535], [-1.365, 2.55, 18.673], [-2.598, 6.657, 21.436], [-3.43, 3.233, 21.423], [-0.807, 0.548, 21.489], [-6.061, 5.795, 21.305], [0.099, 4.067, 21.47]]}, "structure_relaxed_in_r2scan": {"lattice_angstrom": [[4.358, 4.358, 0.0], [-8.716, 4.358, 0.0], [-0.434, -2.778, 40.04]], "species": ["Tb", "Tb", "Tb", "Tb", "Tb", "Sb", "Sb", "Al", "Tb", "Tb", "Tb", "Al", "Al", "Tb", "Tb", "Sb", "Sb", "Sb", "Ga", "Ga", "Ga", "Sb", "Sb", "Sb", "Al", "Al", "Al", "Sb", "Sb", "Sb", "Ga", "Ga", "Ga", "Sb", "Sb", "Sb", "Al", "Al", "Al", "Sb", "Sb", "Sb", "Ga", "Ga", "Ga", "Sb", "Sb", "Sb", "Al", "Al", "Al", "Sb", "Sb", "Sb", "Tb", "Tb", "Tb", "Tb", "Tb", "Tb", "Sb", "Ga", "Sb", "Ga", "Tb", "Tb", "Tb", "Tb", "Sb", "Tb", "Tb", "Tb", "Tb", "Tb", "Tb", "Tb", "Tb", "Tb", "Tb"], "cartesian_positions_angstrom": [[-3.778, 8.09, -15.847], [-0.939, 5.365, -15.876], [-4.408, 4.489, -15.808], [-1.903, 1.923, -15.775], [1.743, 2.671, -15.774], [-6.403, 4.469, -13.469], [-2.274, 4.245, -13.308], [2.316, 4.425, -13.309], [-4.255, 6.626, -12.576], [0.084, 2.286, -12.646], [-0.026, 6.424, -12.566], [-6.523, 5.509, -10.771], [-2.113, 7.433, -10.545], [2.26, 4.332, -10.267], [-2.137, 4.345, -10.195], [0.019, 2.215, -9.43], [-4.237, 2.117, -9.382], [-4.358, 6.484, -9.311], [-4.385, 4.272, -7.699], [0.042, 0.05, -7.732], [0.002, 4.319, -7.675], [-6.537, 4.358, -6.152], [2.179, 4.358, -6.152], [-2.179, 4.358, -6.152], [-2.179, 6.537, -4.608], [-6.537, 6.537, -4.608], [-2.179, 2.179, -4.608], [-4.358, 2.179, -3.064], [-4.358, 6.537, -3.064], [0.0, 2.179, -3.064], [-4.358, 4.358, -1.532], [0.0, 0.0, -1.532], [0.0, 4.358, -1.532], [-6.537, 4.358, 0.0], [2.179, 4.358, 0.0], [-2.179, 4.358, 0.0], [-2.179, 6.537, 1.544], [-6.537, 6.537, 1.544], [-2.179, 2.179, 1.544], [-4.358, 2.179, 3.088], [-4.358, 6.537, 3.088], [0.0, 2.179, 3.088], [-4.358, 4.358, 4.62], [0.0, 0.0, 4.62], [0.0, 4.358, 4.62], [-6.537, 4.358, 6.152], [2.179, 4.358, 6.152], [-2.179, 4.358, 6.152], [-2.143, 6.526, 7.699], [-6.541, 6.539, 7.672], [-2.221, 2.185, 7.691], [-0.032, 2.172, 9.357], [-4.349, 6.536, 9.355], [-4.334, 2.165, 9.468], [-6.534, 4.362, 9.973], [2.173, 4.322, 10.022], [-2.198, 4.365, 10.132], [-0.112, 2.151, 12.428], [-4.339, 6.427, 12.439], [-4.085, 2.375, 12.719], [-6.667, 4.341, 13.004], [-1.995, 4.613, 13.012], [2.136, 4.164, 13.084], [-3.647, 4.754, 15.018], [-0.459, 3.963, 15.466], [-6.303, 6.179, 15.544], [-1.96, 7.078, 15.64], [-0.594, 0.431, 15.578], [-3.207, 2.232, 16.143], [-3.966, 5.111, 18.04], [-0.598, 6.104, 18.714], [1.982, 3.56, 18.501], [-7.572, 4.332, 18.516], [-1.37, 2.628, 18.631], [-2.614, 6.641, 21.402], [-3.419, 3.255, 21.356], [-0.797, 0.527, 21.391], [-6.053, 5.786, 21.24], [0.116, 4.08, 21.407]]}}], "notes_on_the_results": {"notes": ["in cell 1 the two interfaces together are rich in the semiconductor's anions, as the search could choose among a face's endings and add atoms; a real contact with fewer to draw on could have another barrier", "at electron barriers under 0.15 eV the Fermi level is inside r²SCAN's own conduction band, whose electrons may hold the barrier up", "in its cell the two crystals have mixed, so the interface isn't abrupt: the barrier there is that of the mixed layer found, and not of the contact's own crystal and face, and the interface energy includes the heat of that reaction, as far as this thin cell and short search let it go", "the search could add or remove atoms at the chemical potentials given, as if from a reservoir, and the interface energy includes what that gained; had the two crystals been their only source, with pure elements left over or the alloy's proportions shifted, the same cells would give −2.58 J/m², or less if those elements reacted in turn", "along (001) this ordered alloy is a stack of pure planes, and the search tried only three of each face's four endings, so which parent compound's layer meets the contact, and a surplus of up to a plane, may come from that limit or from only a slight preference"]}, "run_times": ["structure search with the learned potential PET-MAD (79 atoms): 278 s on 16 vCPUs (Intel Xeon).", "r²SCAN relaxation in our DFT code (79 atoms): 124 s on 16 vCPUs (Intel Xeon).", "r²SCAN single point in our DFT code (79 atoms): 318 s on 16 vCPUs (AMD EPYC)."]}